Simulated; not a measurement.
{"material": "amorphous Ca₀.₉Sc₀.₁O₁.₀₅ on 4H-SiC", "family": "amorphous insulators on GaN and silicon carbide", "design": {"channel": "4H-SiC", "host": "Ca", "guest": "Sc", "share": 0.1, "nitrogen": 0}, "what": "one periodic stack of amorphous Ca₀.₉Sc₀.₁O₁.₀₅ and 4H-SiC(0001), with two interfaces", "formula": "Ca50Sc6C120H24O71Si120", "method": "Quenched from the melt with the learned potential PET-MAD, and partly relaxed in r²SCAN with the channel's inner planes held. The barriers use this stack's line-up, HSE06 edges for the channel, and dielectric-dependent PBE0 edges for the vibrating glass. The channel is two mirrored halves, whose backs are capped with hydrogen and face each other across a gap.", "check_against_measurements": {"summary": "Barriers for holes were compared with 18 photoemission values from three groups, mostly of simple oxides on GaN. A change of insulator within one group's values was 0.63 eV off, against 1.03 eV for predicting no change, but among the metal oxides alone it was hardly better than predicting no change. Barriers for electrons failed the same check (1.6 eV off, no better than no change), and oxynitrides, the interface's own dipole and the other properties are unchecked.", "properties": {"barrier for holes": {"bar": "missed, with an error in a change of 0.63 eV, where 0.5 was allowed and predicting no change gives 1.03", "least_change_taken_as_resolved": "0.65 eV"}}, "failed": {"barrier for electrons": "an error in a change of 1.63 eV, against a bar of 0.50 and 1.60 for predicting no change"}}, "known_limit": "Against 12 measured cases on GaN and SiC, ten of this method's conduction edges were within about 0.8 eV, as often high as low. MgO's was about 3 eV too low, and that of an oxide of Al and Ti 1.5 eV too high. So a change in the barrier for electrons between insulators was no better than predicting none.", "caveats": ["By our own rule, a cell is partly crystallised if its cations' strongest Bragg peak is over half a perfect crystal's. Glassy ones have 0.15 to 0.4 of it, and some lie between.", "The hybrid's gaps of these glasses can miss those of real films by about 2 eV either way. Silica's is 9.9 eV against a measured 8.9 (Afanas'ev and Stesmans, 2000), and MgO's barriers on GaN are 2.3 eV for holes and 0.1 for electrons, against a measured 1.2 and 2.8 (Supardan and colleagues, 2019)."], "quench_ps": 13.8, "partly_crystallised": false, "strongest_bragg_peak_of_the_cations": 0.388, "barriers_ev": {"electrons": null, "holes": null}, "r2scan_gap_at_one_k_point_ev": 0.197, "largest_force_left_ev_angstrom": 0.035, "structure_from_learned_potential": {"lattice_angstrom": [[9.228, 5.328, 0.0], [-9.228, 5.328, 0.0], [0.0, 0.0, 60.257]], "sites_fractional": [["Si", 0.0104, 0.5034, 0.4544], ["Si", 0.1633, 0.8365, 0.4557], ["Si", 0.0019, 0.0127, 0.4559], ["Si", 0.169, 0.3379, 0.4561], ["Si", 0.3366, 0.6719, 0.4504], ["Si", 0.3376, 0.1655, 0.4564], ["Si", 0.4976, 0.4966, 0.455], ["Si", 0.6692, 0.8286, 0.4553], ["Si", 0.5008, 0.0053, 0.4564], ["Si", 0.6738, 0.3412, 0.455], ["Si", 0.8369, 0.6707, 0.4556], ["Si", 0.826, 0.1642, 0.456], ["C", 0.1696, 0.6729, 0.4436], ["C", 0.333, 0.9991, 0.4449], ["C", 0.1731, 0.1735, 0.4452], ["C", 0.3332, 0.502, 0.444], ["C", 0.5051, 0.839, 0.4448], ["C", 0.5019, 0.333, 0.4446], ["C", 0.6668, 0.6626, 0.4443], ["C", 0.8313, 0.0007, 0.4446], ["C", 0.6651, 0.1694, 0.4445], ["C", 0.8425, 0.5064, 0.4445], ["C", 0.9997, 0.8403, 0.4449], ["C", 0.9997, 0.3311, 0.445], ["Si", 0.1667, 0.668, 0.4125], ["Si", 0.3333, 0.0002, 0.4136], ["Si", 0.1679, 0.1679, 0.4137], ["Si", 0.333, 0.4995, 0.4126], ["Si", 0.5015, 0.8352, 0.413], ["Si", 0.5002, 0.3328, 0.4134], ["Si", 0.6672, 0.6658, 0.4132], ["Si", 0.8331, 0.0001, 0.4135], ["Si", 0.666, 0.167, 0.4134], ["Si", 0.8348, 0.5012, 0.4133], ["Si", 0.9997, 0.835, 0.4136], ["Si", 0.9993, 0.3319, 0.4135], ["C", 0.1667, 0.5, 0.4026], ["C", 0.3333, 0.8333, 0.4026], ["C", 0.1667, 1.0, 0.4026], ["C", 0.3333, 0.3333, 0.4026], ["C", 0.5, 0.6667, 0.4026], ["C", 0.5, 0.1667, 0.4026], ["C", 0.6667, 0.5, 0.4026], ["C", 0.8333, 0.8333, 0.4026], ["C", 0.6667, 1.0, 0.4026], ["C", 0.8333, 0.3333, 0.4026], ["C", 0.0, 0.6667, 0.4026], ["C", 0.0, 0.1667, 0.4026], ["Si", 0.1667, 0.5, 0.3712], ["Si", 0.3333, 0.8333, 0.3712], ["Si", 0.1667, 1.0, 0.3712], ["Si", 0.3333, 0.3333, 0.3712], ["Si", 0.5, 0.6667, 0.3712], ["Si", 0.5, 0.1667, 0.3712], ["Si", 0.6667, 0.5, 0.3712], ["Si", 0.8333, 0.8333, 0.3712], ["Si", 0.6667, 1.0, 0.3712], ["Si", 0.8333, 0.3333, 0.3712], ["Si", 0.0, 0.6667, 0.3712], ["Si", 0.0, 0.1667, 0.3712], ["C", 0.1667, 0.6667, 0.3607], ["C", 0.3333, 0.0, 0.3607], ["C", 0.1667, 0.1667, 0.3607], ["C", 0.3333, 0.5, 0.3607], ["C", 0.5, 0.8333, 0.3607], ["C", 0.5, 0.3333, 0.3607], ["C", 0.6667, 0.6667, 0.3607], ["C", 0.8333, 0.0, 0.3607], ["C", 0.6667, 0.1667, 0.3607], ["C", 0.8333, 0.5, 0.3607], ["C", 0.0, 0.8333, 0.3607], ["C", 0.0, 0.3333, 0.3607], ["Si", 0.1667, 0.6667, 0.3294], ["Si", 0.3333, 0.0, 0.3294], ["Si", 0.1667, 0.1667, 0.3294], ["Si", 0.3333, 0.5, 0.3294], ["Si", 0.5, 0.8333, 0.3294], ["Si", 0.5, 0.3333, 0.3294], ["Si", 0.6667, 0.6667, 0.3294], ["Si", 0.8333, 0.0, 0.3294], ["Si", 0.6667, 0.1667, 0.3294], ["Si", 0.8333, 0.5, 0.3294], ["Si", 0.0, 0.8333, 0.3294], ["Si", 0.0, 0.3333, 0.3294], ["C", 1.0, 0.5, 0.3191], ["C", 0.1667, 0.8333, 0.3191], ["C", 0.0, 0.0, 0.3191], ["C", 0.1667, 0.3333, 0.3191], ["C", 0.3333, 0.6667, 0.3191], ["C", 0.3333, 0.1667, 0.3191], ["C", 0.5, 0.5, 0.3191], ["C", 0.6667, 0.8333, 0.3191], ["C", 0.5, 1.0, 0.3191], ["C", 0.6667, 0.3333, 0.3191], ["C", 0.8333, 0.6667, 0.3191], ["C", 0.8333, 0.1667, 0.3191], ["Si", 1.0, 0.5, 0.2876], ["Si", 0.1667, 0.8333, 0.2876], ["Si", 0.0, 0.0, 0.2876], ["Si", 0.1667, 0.3333, 0.2876], ["Si", 0.3333, 0.6667, 0.2876], ["Si", 0.3333, 0.1667, 0.2876], ["Si", 0.5, 0.5, 0.2876], ["Si", 0.6667, 0.8333, 0.2876], ["Si", 0.5, 1.0, 0.2876], ["Si", 0.6667, 0.3333, 0.2876], ["Si", 0.8333, 0.6667, 0.2876], ["Si", 0.8333, 0.1667, 0.2876], ["C", 0.1667, 0.6667, 0.2772], ["C", 0.3333, 0.0, 0.2772], ["C", 0.1667, 0.1667, 0.2772], ["C", 0.3333, 0.5, 0.2772], ["C", 0.5, 0.8333, 0.2772], ["C", 0.5, 0.3333, 0.2772], ["C", 0.6667, 0.6667, 0.2772], ["C", 0.8333, 0.0, 0.2772], ["C", 0.6667, 0.1667, 0.2772], ["C", 0.8333, 0.5, 0.2772], ["C", 0.0, 0.8333, 0.2772], ["C", 0.0, 0.3333, 0.2772], ["H", 0.1667, 0.6667, 0.2594], ["H", 0.3333, 0.0, 0.2594], ["H", 0.1667, 0.1667, 0.2594], ["H", 0.3333, 0.5, 0.2594], ["H", 0.5, 0.8333, 0.2594], ["H", 0.5, 0.3333, 0.2594], ["H", 0.6667, 0.6667, 0.2594], ["H", 0.8333, 0.0, 0.2594], ["H", 0.6667, 0.1667, 0.2594], ["H", 0.8333, 0.5, 0.2594], ["H", 0.0, 0.8333, 0.2594], ["H", 0.0, 0.3333, 0.2594], ["Si", 0.0012, 0.5053, 0.9994], ["Si", 0.1724, 0.8353, 0.0001], ["Si", 0.9987, 0.9999, 0.9989], ["Si", 0.1673, 0.3337, 0.999], ["Si", 0.3373, 0.6703, 0.9997], ["Si", 0.3351, 0.167, 0.9982], ["Si", 0.5007, 0.4984, 0.9999], ["Si", 0.6684, 0.8357, 0.9996], ["Si", 0.5051, 0.0033, 0.9985], ["Si", 0.6654, 0.3326, 0.9996], ["Si", 0.8304, 0.6656, 0.008], ["Si", 0.8354, 0.1715, 0.9982], ["C", 0.1685, 0.6679, 0.0105], ["C", 0.3363, 0.0023, 0.01], ["C", 0.1664, 0.1653, 0.0095], ["C", 0.3345, 0.5008, 0.0101], ["C", 0.5029, 0.8357, 0.0103], ["C", 0.4996, 0.3324, 0.0104], ["C", 0.6648, 0.6678, 0.0114], ["C", 0.8351, 0.0032, 0.0098], ["C", 0.6694, 0.169, 0.0101], ["C", 0.8331, 0.4993, 0.0111], ["C", 0.0008, 0.8337, 0.0103], ["C", 0.0013, 0.3374, 0.0097], ["Si", 0.1677, 0.6667, 0.0416], ["Si", 0.3347, 0.0009, 0.0413], ["Si", 0.1667, 0.1668, 0.0411], ["Si", 0.3329, 0.4997, 0.0414], ["Si", 0.5005, 0.8344, 0.0414], ["Si", 0.4989, 0.332, 0.0415], ["Si", 0.665, 0.6668, 0.0428], ["Si", 0.8337, 0.0017, 0.0412], ["Si", 0.6667, 0.1664, 0.0412], ["Si", 0.8333, 0.4984, 0.0426], ["Si", 0.0014, 0.8349, 0.0424], ["Si", 0.0004, 0.3339, 0.0412], ["C", 0.1667, 0.5, 0.0521], ["C", 0.3333, 0.8333, 0.0521], ["C", 0.1667, 1.0, 0.0521], ["C", 0.3333, 0.3333, 0.0521], ["C", 0.5, 0.6667, 0.0521], ["C", 0.5, 0.1667, 0.0521], ["C", 0.6667, 0.5, 0.0521], ["C", 0.8333, 0.8333, 0.0521], ["C", 0.6667, 1.0, 0.0521], ["C", 0.8333, 0.3333, 0.0521], ["C", 0.0, 0.6667, 0.0521], ["C", 0.0, 0.1667, 0.0521], ["Si", 0.1667, 0.5, 0.0836], ["Si", 0.3333, 0.8333, 0.0836], ["Si", 0.1667, 1.0, 0.0836], ["Si", 0.3333, 0.3333, 0.0836], ["Si", 0.5, 0.6667, 0.0836], ["Si", 0.5, 0.1667, 0.0836], ["Si", 0.6667, 0.5, 0.0836], ["Si", 0.8333, 0.8333, 0.0836], ["Si", 0.6667, 1.0, 0.0836], ["Si", 0.8333, 0.3333, 0.0836], ["Si", 0.0, 0.6667, 0.0836], ["Si", 0.0, 0.1667, 0.0836], ["C", 0.1667, 0.6667, 0.094], ["C", 0.3333, 0.0, 0.094], ["C", 0.1667, 0.1667, 0.094], ["C", 0.3333, 0.5, 0.094], ["C", 0.5, 0.8333, 0.094], ["C", 0.5, 0.3333, 0.094], ["C", 0.6667, 0.6667, 0.094], ["C", 0.8333, 0.0, 0.094], ["C", 0.6667, 0.1667, 0.094], ["C", 0.8333, 0.5, 0.094], ["C", 0.0, 0.8333, 0.094], ["C", 0.0, 0.3333, 0.094], ["Si", 0.1667, 0.6667, 0.1254], ["Si", 0.3333, 0.0, 0.1254], ["Si", 0.1667, 0.1667, 0.1254], ["Si", 0.3333, 0.5, 0.1254], ["Si", 0.5, 0.8333, 0.1254], ["Si", 0.5, 0.3333, 0.1254], ["Si", 0.6667, 0.6667, 0.1254], ["Si", 0.8333, 0.0, 0.1254], ["Si", 0.6667, 0.1667, 0.1254], ["Si", 0.8333, 0.5, 0.1254], ["Si", 0.0, 0.8333, 0.1254], ["Si", 0.0, 0.3333, 0.1254], ["C", 1.0, 0.5, 0.1357], ["C", 0.1667, 0.8333, 0.1357], ["C", 0.0, 0.0, 0.1357], ["C", 0.1667, 0.3333, 0.1357], ["C", 0.3333, 0.6667, 0.1357], ["C", 0.3333, 0.1667, 0.1357], ["C", 0.5, 0.5, 0.1357], ["C", 0.6667, 0.8333, 0.1357], ["C", 0.5, 1.0, 0.1357], ["C", 0.6667, 0.3333, 0.1357], ["C", 0.8333, 0.6667, 0.1357], ["C", 0.8333, 0.1667, 0.1357], ["Si", 1.0, 0.5, 0.1671], ["Si", 0.1667, 0.8333, 0.1671], ["Si", 0.0, 0.0, 0.1671], ["Si", 0.1667, 0.3333, 0.1671], ["Si", 0.3333, 0.6667, 0.1671], ["Si", 0.3333, 0.1667, 0.1671], ["Si", 0.5, 0.5, 0.1671], ["Si", 0.6667, 0.8333, 0.1671], ["Si", 0.5, 1.0, 0.1671], ["Si", 0.6667, 0.3333, 0.1671], ["Si", 0.8333, 0.6667, 0.1671], ["Si", 0.8333, 0.1667, 0.1671], ["C", 0.1667, 0.6667, 0.1776], ["C", 0.3333, 0.0, 0.1776], ["C", 0.1667, 0.1667, 0.1776], ["C", 0.3333, 0.5, 0.1776], ["C", 0.5, 0.8333, 0.1776], ["C", 0.5, 0.3333, 0.1776], ["C", 0.6667, 0.6667, 0.1776], ["C", 0.8333, 0.0, 0.1776], ["C", 0.6667, 0.1667, 0.1776], ["C", 0.8333, 0.5, 0.1776], ["C", 0.0, 0.8333, 0.1776], ["C", 0.0, 0.3333, 0.1776], ["H", 0.1667, 0.6667, 0.1954], ["H", 0.3333, 0.0, 0.1954], ["H", 0.1667, 0.1667, 0.1954], ["H", 0.3333, 0.5, 0.1954], ["H", 0.5, 0.8333, 0.1954], ["H", 0.5, 0.3333, 0.1954], ["H", 0.6667, 0.6667, 0.1954], ["H", 0.8333, 0.0, 0.1954], ["H", 0.6667, 0.1667, 0.1954], ["H", 0.8333, 0.5, 0.1954], ["H", 0.0, 0.8333, 0.1954], ["H", 0.0, 0.3333, 0.1954], ["Ca", 0.2798, 0.678, 0.6438], ["O", 0.7252, 0.8946, 0.7099], ["O", 0.4242, 0.136, 0.5353], ["Ca", 0.5634, 0.4118, 0.6146], ["O", 0.4368, 0.4985, 0.5307], ["O", 0.9357, 0.0161, 0.5853], ["Sc", 0.5954, 0.284, 0.6598], ["O", 0.5015, 0.0069, 0.4835], ["O", 0.1872, 0.4379, 0.6378], ["Ca", 0.5371, 0.3791, 0.5549], ["O", 0.468, 0.6236, 0.8824], ["O", 0.4833, 0.7853, 0.6646], ["Ca", 0.9439, 0.3085, 0.642], ["Ca", 0.1277, 0.2389, 0.5997], ["Ca", 0.7384, 0.8114, 0.7415], ["Ca", 0.9182, 0.6415, 0.6467], ["O", 0.9916, 0.0539, 0.923], ["O", 0.6942, 0.364, 0.4815], ["O", 0.016, 0.1441, 0.6654], ["Ca", 0.2527, 0.2987, 0.654], ["Ca", 0.5997, 0.6685, 0.653], ["Ca", 0.5774, 0.0895, 0.557], ["Ca", 0.8479, 0.0131, 0.5498], ["O", 0.1627, 0.8314, 0.9734], ["O", 0.101, 0.9385, 0.7043], ["O", 0.678, 0.3473, 0.9732], ["Ca", 0.3194, 0.2997, 0.505], ["O", 0.852, 0.7073, 0.8839], ["O", 0.145, 0.8253, 0.4824], ["O", 0.5188, 0.5102, 0.9736], ["O", 0.3014, 0.2783, 0.5742], ["O", 0.344, 0.1529, 0.4833], ["O", 0.0506, 0.5179, 0.4808], ["Ca", 0.1293, 0.8609, 0.7352], ["O", 0.9915, 0.9801, 0.9719], ["O", 0.1802, 0.3597, 0.4835], ["O", 0.0389, 0.7398, 0.8201], ["Ca", 0.5097, 0.6606, 0.9494], ["O", 0.6888, 0.6994, 0.8276], ["Ca", 0.8902, 0.5211, 0.5023], ["Sc", 0.9515, 0.0116, 0.6406], ["O", 0.4181, 0.7353, 0.8214], ["Sc", 0.915, 0.8616, 0.9095], ["O", 0.5092, 0.0034, 0.9719], ["O", 0.6216, 0.9059, 0.5704], ["O", 0.9446, 0.3192, 0.6011], ["O", 0.8109, 0.4013, 0.657], ["Ca", 0.8195, 0.9942, 0.9502], ["O", 0.006, 0.0436, 0.4822], ["Ca", 0.6009, 0.7761, 0.7996], ["Ca", 0.8782, 0.7232, 0.8442], ["Ca", 0.2903, 0.9909, 0.6261], ["O", 0.5779, 0.6487, 0.6167], ["Ca", 0.9358, 0.5751, 0.907], ["O", 0.6731, 0.8231, 0.9731], ["O", 0.1652, 0.3315, 0.9721], ["Sc", 0.2359, 0.5707, 0.5], ["Ca", 0.3684, 0.7705, 0.75], ["O", 0.1049, 0.474, 0.5243], ["O", 0.5209, 0.1873, 0.6309], ["O", 0.99, 0.5188, 0.9724], ["Ca", 0.263, 0.9189, 0.6848], ["Ca", 0.9222, 0.9533, 0.6897], ["O", 0.1578, 0.1129, 0.6276], ["Sc", 0.5426, 0.6937, 0.5499], ["Ca", 0.1644, 0.1647, 0.9494], ["O", 0.6622, 0.292, 0.5784], ["Ca", 0.179, 0.6771, 0.5476], ["Ca", 0.5414, 0.9116, 0.6964], ["Ca", 0.2281, 0.4, 0.5506], ["Ca", 0.2713, 0.507, 0.906], ["Ca", 0.6375, 0.6096, 0.5047], ["O", 0.0168, 0.7811, 0.9261], ["O", 0.5102, 0.4166, 0.6549], ["O", 0.6629, 0.8053, 0.4817], ["O", 0.3392, 0.6774, 0.9727], ["O", 0.3985, 0.858, 0.6182], ["O", 0.736, 0.1215, 0.5301], ["Ca", 0.9794, 0.2296, 0.5066], ["Ca", 0.8559, 0.6696, 0.5485], ["O", 0.0933, 0.1638, 0.5322], ["O", 0.0399, 0.4542, 0.9215], ["O", 0.7183, 0.4759, 0.5269], ["O", 0.9237, 0.8002, 0.7554], ["O", 0.84, 0.1775, 0.9712], ["Ca", 0.8264, 0.3454, 0.9478], ["Ca", 0.4574, 0.732, 0.5962], ["O", 0.9767, 0.5892, 0.5679], ["O", 0.1998, 0.7722, 0.7722], ["O", 0.8132, 0.5621, 0.6118], ["O", 0.8052, 0.1557, 0.4826], ["Ca", 0.9788, 0.8758, 0.5038], ["O", 0.378, 0.7265, 0.925], ["Ca", 0.978, 0.7178, 0.7835], ["O", 0.361, 0.7585, 0.5162], ["Ca", 0.5688, 0.9929, 0.6435], ["O", 0.3392, 0.1736, 0.9712], ["O", 0.8397, 0.673, 0.4829], ["O", 0.5096, 0.0855, 0.6756], ["Ca", 0.4892, 0.6344, 0.8453], ["O", 0.3321, 0.8473, 0.7183], ["O", 0.8523, 0.8148, 0.6549], ["Ca", 0.2524, 0.7782, 0.8081], ["Ca", 0.6154, 0.5552, 0.9037], ["Ca", 0.5225, 0.3564, 0.9497], ["O", 0.7074, 0.7877, 0.9218], ["Ca", 0.6254, 0.9308, 0.5052], ["Ca", 0.1993, 0.0705, 0.5525], ["Sc", 0.8605, 0.442, 0.5898], ["O", 0.4712, 0.4797, 0.4813], ["O", 0.4035, 0.4437, 0.9267], ["O", 0.7973, 0.0583, 0.6317], ["Ca", 0.6161, 0.2213, 0.509], ["Ca", 0.551, 0.8213, 0.901], ["Ca", 0.9465, 0.733, 0.9598], ["Ca", 0.3358, 0.8609, 0.9506], ["Ca", 0.3085, 0.942, 0.5073], ["O", 0.3441, 0.6279, 0.5647], ["Ca", 0.7749, 0.088, 0.5965], ["Ca", 0.7803, 0.7474, 0.5981], ["O", 0.6494, 0.6223, 0.5684], ["Ca", 0.1624, 0.5053, 0.9527], ["O", 0.7253, 0.4558, 0.9254], ["O", 0.0927, 0.8392, 0.5336], ["O", 0.738, 0.8071, 0.5295], ["O", 0.5623, 0.7791, 0.7647], ["O", 0.1624, 0.8006, 0.6518]]}, "structure_after_r2scan": {"lattice_angstrom": [[9.228, 5.328, 0.0], [-9.228, 5.328, 0.0], [0.0, 0.0, 60.257]], "sites_fractional": [["Si", 0.0109, 0.5013, 0.454], ["Si", 0.1613, 0.8355, 0.4552], ["Si", 0.9991, 0.0072, 0.4558], ["Si", 0.1627, 0.3291, 0.4553], ["Si", 0.3345, 0.6695, 0.4479], ["Si", 0.337, 0.1614, 0.4558], ["Si", 0.4928, 0.4949, 0.4551], ["Si", 0.6708, 0.8278, 0.4555], ["Si", 0.4982, 0.9981, 0.4563], ["Si", 0.6666, 0.3371, 0.4551], ["Si", 0.834, 0.6654, 0.4558], ["Si", 0.8262, 0.1692, 0.4559], ["C", 0.1684, 0.672, 0.4434], ["C", 0.3324, 0.9955, 0.4446], ["C", 0.1705, 0.1678, 0.445], ["C", 0.3285, 0.4986, 0.4441], ["C", 0.5044, 0.8345, 0.4448], ["C", 0.4983, 0.3325, 0.4444], ["C", 0.6646, 0.66, 0.4446], ["C", 0.8305, 0.0021, 0.4451], ["C", 0.6611, 0.1663, 0.4448], ["C", 0.8399, 0.5015, 0.445], ["C", 0.996, 0.8361, 0.4449], ["C", 0.9987, 0.3301, 0.4443], ["Si", 0.1663, 0.668, 0.4121], ["Si", 0.3334, 0.9998, 0.4134], ["Si", 0.1672, 0.1665, 0.4136], ["Si", 0.3323, 0.4988, 0.4123], ["Si", 0.5017, 0.8347, 0.4126], ["Si", 0.4999, 0.3329, 0.4134], ["Si", 0.6671, 0.6651, 0.4134], ["Si", 0.8331, 0.0004, 0.4137], ["Si", 0.6651, 0.1665, 0.4135], ["Si", 0.8343, 0.5, 0.4135], ["Si", 0.999, 0.8344, 0.4135], ["Si", 0.9988, 0.3315, 0.4132], ["C", 0.1667, 0.5, 0.4026], ["C", 0.3333, 0.8333, 0.4026], ["C", 0.1667, 1.0, 0.4026], ["C", 0.3333, 0.3333, 0.4026], ["C", 0.5, 0.6667, 0.4026], ["C", 0.5, 0.1667, 0.4026], ["C", 0.6667, 0.5, 0.4026], ["C", 0.8333, 0.8333, 0.4026], ["C", 0.6667, 1.0, 0.4026], ["C", 0.8333, 0.3333, 0.4026], ["C", 0.0, 0.6667, 0.4026], ["C", 0.0, 0.1667, 0.4026], ["Si", 0.1667, 0.5, 0.3712], ["Si", 0.3333, 0.8333, 0.3712], ["Si", 0.1667, 1.0, 0.3712], ["Si", 0.3333, 0.3333, 0.3712], ["Si", 0.5, 0.6667, 0.3712], ["Si", 0.5, 0.1667, 0.3712], ["Si", 0.6667, 0.5, 0.3712], ["Si", 0.8333, 0.8333, 0.3712], ["Si", 0.6667, 1.0, 0.3712], ["Si", 0.8333, 0.3333, 0.3712], ["Si", 0.0, 0.6667, 0.3712], ["Si", 0.0, 0.1667, 0.3712], ["C", 0.1667, 0.6667, 0.3607], ["C", 0.3333, 0.0, 0.3607], ["C", 0.1667, 0.1667, 0.3607], ["C", 0.3333, 0.5, 0.3607], ["C", 0.5, 0.8333, 0.3607], ["C", 0.5, 0.3333, 0.3607], ["C", 0.6667, 0.6667, 0.3607], ["C", 0.8333, 0.0, 0.3607], ["C", 0.6667, 0.1667, 0.3607], ["C", 0.8333, 0.5, 0.3607], ["C", 0.0, 0.8333, 0.3607], ["C", 0.0, 0.3333, 0.3607], ["Si", 0.1667, 0.6667, 0.3294], ["Si", 0.3333, 0.0, 0.3294], ["Si", 0.1667, 0.1667, 0.3294], ["Si", 0.3333, 0.5, 0.3294], ["Si", 0.5, 0.8333, 0.3294], ["Si", 0.5, 0.3333, 0.3294], ["Si", 0.6667, 0.6667, 0.3294], ["Si", 0.8333, 0.0, 0.3294], ["Si", 0.6667, 0.1667, 0.3294], ["Si", 0.8333, 0.5, 0.3294], ["Si", 0.0, 0.8333, 0.3294], ["Si", 0.0, 0.3333, 0.3294], ["C", 1.0, 0.5, 0.3191], ["C", 0.1667, 0.8333, 0.3191], ["C", 0.0, 0.0, 0.3191], ["C", 0.1667, 0.3333, 0.3191], ["C", 0.3333, 0.6667, 0.3191], ["C", 0.3333, 0.1667, 0.3191], ["C", 0.5, 0.5, 0.3191], ["C", 0.6667, 0.8333, 0.3191], ["C", 0.5, 1.0, 0.3191], ["C", 0.6667, 0.3333, 0.3191], ["C", 0.8333, 0.6667, 0.3191], ["C", 0.8333, 0.1667, 0.3191], ["Si", 1.0, 0.5, 0.2876], ["Si", 0.1667, 0.8333, 0.2876], ["Si", 0.0, 0.0, 0.2876], ["Si", 0.1667, 0.3333, 0.2876], ["Si", 0.3333, 0.6667, 0.2876], ["Si", 0.3333, 0.1667, 0.2876], ["Si", 0.5, 0.5, 0.2876], ["Si", 0.6667, 0.8333, 0.2876], ["Si", 0.5, 1.0, 0.2876], ["Si", 0.6667, 0.3333, 0.2876], ["Si", 0.8333, 0.6667, 0.2876], ["Si", 0.8333, 0.1667, 0.2876], ["C", 0.1667, 0.6667, 0.2772], ["C", 0.3333, 0.0, 0.2772], ["C", 0.1667, 0.1667, 0.2772], ["C", 0.3333, 0.5, 0.2772], ["C", 0.5, 0.8333, 0.2772], ["C", 0.5, 0.3333, 0.2772], ["C", 0.6667, 0.6667, 0.2772], ["C", 0.8333, 0.0, 0.2772], ["C", 0.6667, 0.1667, 0.2772], ["C", 0.8333, 0.5, 0.2772], ["C", 0.0, 0.8333, 0.2772], ["C", 0.0, 0.3333, 0.2772], ["H", 0.1667, 0.6667, 0.2594], ["H", 0.3333, 0.0, 0.2594], ["H", 0.1667, 0.1667, 0.2594], ["H", 0.3333, 0.5, 0.2594], ["H", 0.5, 0.8333, 0.2594], ["H", 0.5, 0.3333, 0.2594], ["H", 0.6667, 0.6667, 0.2594], ["H", 0.8333, 0.0, 0.2594], ["H", 0.6667, 0.1667, 0.2594], ["H", 0.8333, 0.5, 0.2594], ["H", 0.0, 0.8333, 0.2594], ["H", 0.0, 0.3333, 0.2594], ["Si", 0.9998, 0.5037, 0.9997], ["Si", 0.1727, 0.8341, 0.0002], ["Si", 0.9977, 0.9989, 0.9991], ["Si", 0.1666, 0.3332, 0.9989], ["Si", 0.3364, 0.6686, 1.0], ["Si", 0.333, 0.1647, 0.9984], ["Si", 0.5006, 0.4966, 0.0001], ["Si", 0.6669, 0.8331, 0.9997], ["Si", 0.5051, 0.0027, 0.9984], ["Si", 0.6647, 0.3319, 1.0], ["Si", 0.8297, 0.6644, 0.0085], ["Si", 0.8345, 0.1693, 0.9984], ["C", 0.1679, 0.6665, 0.0105], ["C", 0.3363, 0.0013, 0.0099], ["C", 0.1655, 0.1648, 0.0094], ["C", 0.3343, 0.4996, 0.0099], ["C", 0.5021, 0.8347, 0.0102], ["C", 0.4983, 0.3304, 0.0104], ["C", 0.6642, 0.6662, 0.0114], ["C", 0.8336, 0.0011, 0.0097], ["C", 0.669, 0.1679, 0.01], ["C", 0.8324, 0.4985, 0.0112], ["C", 0.0008, 0.8327, 0.0102], ["C", 0.0005, 0.3359, 0.0096], ["Si", 0.1677, 0.6664, 0.0417], ["Si", 0.3348, 0.0006, 0.0412], ["Si", 0.1664, 0.1667, 0.0411], ["Si", 0.3329, 0.4993, 0.0414], ["Si", 0.5005, 0.8343, 0.0414], ["Si", 0.4985, 0.3314, 0.0415], ["Si", 0.6648, 0.6665, 0.0428], ["Si", 0.8333, 0.0013, 0.0413], ["Si", 0.6665, 0.1661, 0.0413], ["Si", 0.8331, 0.4983, 0.0428], ["Si", 0.0012, 0.8344, 0.0425], ["Si", 0.0004, 0.3338, 0.0412], ["C", 0.1667, 0.5, 0.0521], ["C", 0.3333, 0.8333, 0.0521], ["C", 0.1667, 1.0, 0.0521], ["C", 0.3333, 0.3333, 0.0521], ["C", 0.5, 0.6667, 0.0521], ["C", 0.5, 0.1667, 0.0521], ["C", 0.6667, 0.5, 0.0521], ["C", 0.8333, 0.8333, 0.0521], ["C", 0.6667, 1.0, 0.0521], ["C", 0.8333, 0.3333, 0.0521], ["C", 0.0, 0.6667, 0.0521], ["C", 0.0, 0.1667, 0.0521], ["Si", 0.1667, 0.5, 0.0836], ["Si", 0.3333, 0.8333, 0.0836], ["Si", 0.1667, 1.0, 0.0836], ["Si", 0.3333, 0.3333, 0.0836], ["Si", 0.5, 0.6667, 0.0836], ["Si", 0.5, 0.1667, 0.0836], ["Si", 0.6667, 0.5, 0.0836], ["Si", 0.8333, 0.8333, 0.0836], ["Si", 0.6667, 1.0, 0.0836], ["Si", 0.8333, 0.3333, 0.0836], ["Si", 0.0, 0.6667, 0.0836], ["Si", 0.0, 0.1667, 0.0836], ["C", 0.1667, 0.6667, 0.094], ["C", 0.3333, 0.0, 0.094], ["C", 0.1667, 0.1667, 0.094], ["C", 0.3333, 0.5, 0.094], ["C", 0.5, 0.8333, 0.094], ["C", 0.5, 0.3333, 0.094], ["C", 0.6667, 0.6667, 0.094], ["C", 0.8333, 0.0, 0.094], ["C", 0.6667, 0.1667, 0.094], ["C", 0.8333, 0.5, 0.094], ["C", 0.0, 0.8333, 0.094], ["C", 0.0, 0.3333, 0.094], ["Si", 0.1667, 0.6667, 0.1254], ["Si", 0.3333, 0.0, 0.1254], ["Si", 0.1667, 0.1667, 0.1254], ["Si", 0.3333, 0.5, 0.1254], ["Si", 0.5, 0.8333, 0.1254], ["Si", 0.5, 0.3333, 0.1254], ["Si", 0.6667, 0.6667, 0.1254], ["Si", 0.8333, 0.0, 0.1254], ["Si", 0.6667, 0.1667, 0.1254], ["Si", 0.8333, 0.5, 0.1254], ["Si", 0.0, 0.8333, 0.1254], ["Si", 0.0, 0.3333, 0.1254], ["C", 1.0, 0.5, 0.1357], ["C", 0.1667, 0.8333, 0.1357], ["C", 0.0, 0.0, 0.1357], ["C", 0.1667, 0.3333, 0.1357], ["C", 0.3333, 0.6667, 0.1357], ["C", 0.3333, 0.1667, 0.1357], ["C", 0.5, 0.5, 0.1357], ["C", 0.6667, 0.8333, 0.1357], ["C", 0.5, 1.0, 0.1357], ["C", 0.6667, 0.3333, 0.1357], ["C", 0.8333, 0.6667, 0.1357], ["C", 0.8333, 0.1667, 0.1357], ["Si", 1.0, 0.5, 0.1671], ["Si", 0.1667, 0.8333, 0.1671], ["Si", 0.0, 0.0, 0.1671], ["Si", 0.1667, 0.3333, 0.1671], ["Si", 0.3333, 0.6667, 0.1671], ["Si", 0.3333, 0.1667, 0.1671], ["Si", 0.5, 0.5, 0.1671], ["Si", 0.6667, 0.8333, 0.1671], ["Si", 0.5, 1.0, 0.1671], ["Si", 0.6667, 0.3333, 0.1671], ["Si", 0.8333, 0.6667, 0.1671], ["Si", 0.8333, 0.1667, 0.1671], ["C", 0.1667, 0.6667, 0.1776], ["C", 0.3333, 0.0, 0.1776], ["C", 0.1667, 0.1667, 0.1776], ["C", 0.3333, 0.5, 0.1776], ["C", 0.5, 0.8333, 0.1776], ["C", 0.5, 0.3333, 0.1776], ["C", 0.6667, 0.6667, 0.1776], ["C", 0.8333, 0.0, 0.1776], ["C", 0.6667, 0.1667, 0.1776], ["C", 0.8333, 0.5, 0.1776], ["C", 0.0, 0.8333, 0.1776], ["C", 0.0, 0.3333, 0.1776], ["H", 0.1667, 0.6667, 0.1954], ["H", 0.3333, 0.0, 0.1954], ["H", 0.1667, 0.1667, 0.1954], ["H", 0.3333, 0.5, 0.1954], ["H", 0.5, 0.8333, 0.1954], ["H", 0.5, 0.3333, 0.1954], ["H", 0.6667, 0.6667, 0.1954], ["H", 0.8333, 0.0, 0.1954], ["H", 0.6667, 0.1667, 0.1954], ["H", 0.8333, 0.5, 0.1954], ["H", 0.0, 0.8333, 0.1954], ["H", 0.0, 0.3333, 0.1954], ["Ca", 0.2431, 0.5979, 0.6476], ["O", 0.6889, 0.825, 0.7133], ["O", 0.4187, 0.0905, 0.535], ["Ca", 0.5418, 0.3198, 0.6125], ["O", 0.4225, 0.4464, 0.5315], ["O", 0.902, 0.9372, 0.586], ["Sc", 0.5523, 0.2004, 0.661], ["O", 0.4976, 0.983, 0.4835], ["O", 0.1442, 0.3599, 0.6422], ["Ca", 0.5252, 0.3322, 0.5537], ["O", 0.4476, 0.5942, 0.8831], ["O", 0.4526, 0.7056, 0.6672], ["Ca", 0.9042, 0.2304, 0.6428], ["Ca", 0.0924, 0.1492, 0.5999], ["Ca", 0.72, 0.7651, 0.7455], ["Ca", 0.8801, 0.5592, 0.6493], ["O", 0.9819, 0.0353, 0.9229], ["O", 0.6716, 0.3563, 0.4818], ["O", 0.9812, 0.057, 0.6684], ["Ca", 0.2127, 0.2164, 0.6558], ["Ca", 0.5582, 0.5795, 0.6538], ["Ca", 0.5708, 0.0506, 0.5569], ["Ca", 0.8274, 0.9572, 0.5503], ["O", 0.1643, 0.8301, 0.9733], ["O", 0.0542, 0.8522, 0.7075], ["O", 0.6776, 0.3472, 0.9735], ["Ca", 0.3005, 0.2712, 0.5038], ["O", 0.8384, 0.6857, 0.8848], ["O", 0.1422, 0.8243, 0.4818], ["O", 0.5191, 0.505, 0.9736], ["O", 0.273, 0.2129, 0.5748], ["O", 0.3484, 0.1452, 0.4824], ["O", 0.0594, 0.5212, 0.4803], ["Ca", 0.0991, 0.7974, 0.7386], ["O", 0.9896, 0.9781, 0.972], ["O", 0.1643, 0.3359, 0.4827], ["O", 0.0221, 0.6974, 0.8232], ["Ca", 0.5021, 0.6506, 0.9505], ["O", 0.6726, 0.6611, 0.8296], ["Ca", 0.8792, 0.4923, 0.5006], ["Sc", 0.9132, 0.9291, 0.6433], ["O", 0.4137, 0.7118, 0.824], ["Sc", 0.8968, 0.8386, 0.9107], ["O", 0.5116, 0.0039, 0.9716], ["O", 0.5933, 0.8518, 0.5703], ["O", 0.912, 0.2415, 0.6009], ["O", 0.7674, 0.3173, 0.6583], ["Ca", 0.8158, 0.9879, 0.9511], ["O", 0.0021, 0.0299, 0.4825], ["Ca", 0.5968, 0.7527, 0.8025], ["Ca", 0.8644, 0.6937, 0.8468], ["Ca", 0.2505, 0.9062, 0.6292], ["O", 0.5453, 0.5729, 0.6172], ["Ca", 0.9181, 0.551, 0.9078], ["O", 0.6694, 0.8164, 0.973], ["O", 0.1645, 0.3329, 0.9719], ["Sc", 0.2175, 0.5276, 0.5], ["Ca", 0.3436, 0.7131, 0.7536], ["O", 0.0934, 0.4237, 0.5244], ["O", 0.4841, 0.1042, 0.6318], ["O", 0.9862, 0.5163, 0.9726], ["Ca", 0.2202, 0.84, 0.6877], ["Ca", 0.8771, 0.8659, 0.6921], ["O", 0.116, 0.0271, 0.6293], ["Sc", 0.5262, 0.6403, 0.5513], ["Ca", 0.1596, 0.1635, 0.9497], ["O", 0.6377, 0.2485, 0.5799], ["Ca", 0.162, 0.6242, 0.5478], ["Ca", 0.5033, 0.8336, 0.6987], ["Ca", 0.2103, 0.3442, 0.5515], ["Ca", 0.2534, 0.4815, 0.9072], ["Ca", 0.6299, 0.5659, 0.505], ["O", 0.9876, 0.7503, 0.9274], ["O", 0.4667, 0.3301, 0.6577], ["O", 0.6716, 0.8077, 0.4818], ["O", 0.3371, 0.6743, 0.9728], ["O", 0.3587, 0.7733, 0.6214], ["O", 0.7245, 0.0719, 0.5297], ["Ca", 0.9585, 0.1819, 0.5072], ["Ca", 0.8471, 0.6234, 0.5497], ["O", 0.0738, 0.1045, 0.5318], ["O", 0.0297, 0.4359, 0.9216], ["O", 0.7149, 0.4372, 0.5272], ["O", 0.9017, 0.7483, 0.7601], ["O", 0.8394, 0.1724, 0.9713], ["Ca", 0.82, 0.3345, 0.9492], ["Ca", 0.4239, 0.6603, 0.5976], ["O", 0.9625, 0.5366, 0.5694], ["O", 0.175, 0.7137, 0.7763], ["O", 0.7913, 0.488, 0.6135], ["O", 0.8145, 0.1874, 0.4825], ["Ca", 0.9763, 0.8579, 0.5038], ["O", 0.3623, 0.7076, 0.9251], ["Ca", 0.9532, 0.6602, 0.7874], ["O", 0.3409, 0.7168, 0.5156], ["Ca", 0.5335, 0.9105, 0.6457], ["O", 0.3323, 0.1665, 0.9712], ["O", 0.8359, 0.6591, 0.4831], ["O", 0.4641, 0.0014, 0.6771], ["Ca", 0.4711, 0.5952, 0.847], ["O", 0.2972, 0.7784, 0.722], ["O", 0.8106, 0.7295, 0.6569], ["Ca", 0.2358, 0.7379, 0.8118], ["Ca", 0.5973, 0.5296, 0.905], ["Ca", 0.514, 0.3418, 0.9509], ["O", 0.6887, 0.7663, 0.9216], ["Ca", 0.5873, 0.8695, 0.5082], ["Ca", 0.1905, 0.0187, 0.5517], ["Sc", 0.8444, 0.3815, 0.5904], ["O", 0.4552, 0.4783, 0.4814], ["O", 0.3882, 0.4209, 0.9274], ["O", 0.7639, 0.9805, 0.6335], ["Ca", 0.6176, 0.1877, 0.5064], ["Ca", 0.5322, 0.7954, 0.9012], ["Ca", 0.945, 0.7327, 0.9621], ["Ca", 0.3372, 0.8554, 0.9517], ["Ca", 0.3001, 0.9057, 0.5076], ["O", 0.3222, 0.5707, 0.5649], ["Ca", 0.7443, 0.0076, 0.5981], ["Ca", 0.7529, 0.6706, 0.6], ["O", 0.6347, 0.5682, 0.5688], ["Ca", 0.1563, 0.505, 0.9531], ["O", 0.7013, 0.4169, 0.9236], ["O", 0.0773, 0.7903, 0.5333], ["O", 0.7056, 0.7554, 0.53], ["O", 0.5444, 0.7376, 0.7682], ["O", 0.1234, 0.7194, 0.6553]]}, "definitions": "The barrier for holes is the channel's valence edge less the insulator's, and that for electrons is the insulator's conduction edge less the channel's. By our own rule, the glass's valence edge passes over one filled level for every 20 anions, which in oxides usually puts it 0.2 to 0.7 eV under the highest, and with nitrogen can put it further. Its conduction edge passes over up to as many empty levels that are spread over fewer than ten atoms.", "notes_on_the_results": {"why_null": "Most of this design's stacks have no gap, so charge can cross their interfaces and pin the line-up. The mean barriers are left null, as are those of each stack with no gap."}, "run_times": ["r²SCAN and HSE06 on the channel's crystal (8 atoms): 8 s on 16 vCPUs (Intel Xeon).", "melt, quench and vibrations of the glass with PET-MAD, 6 runs (115 atoms): 2,684 to 2,909 s each on 4 vCPUs (AMD EPYC).", "r²SCAN relaxation of the glass in the DFT code, 6 runs (115 atoms): 146 to 559 s each on 16 vCPUs (AMD EPYC, Intel Xeon).", "levels of the glass in the DFT code, once with HSE06 and twice with dielectric-dependent PBE0, 6 runs (115 atoms): 338 to 557 s each on 16 vCPUs (AMD EPYC, Intel Xeon).", "melt and quench of the insulator on the channel with PET-MAD, 10 runs (295 atoms): 693 to 1,524 s each on 16 vCPUs (AMD EPYC, Intel Xeon).", "r²SCAN relaxation of the stack in the DFT code, 10 runs (391 atoms): 559 to 1,238 s each on 16 vCPUs (AMD EPYC, Intel Xeon)."]}